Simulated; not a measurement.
{"formula": "BaCu2In3", "space_group": "P6/mmm", "property": "optical response and colour of a metal", "method": {"name": "r²SCAN", "program": "dft", "known_error": "In our tests on 21 metals, its reflectance near 633 nm missed the measured one by 4 percentage points in the median, but by 19 to 28 in copper, TiN and AuAl₂, and in an earlier test by 38 in VN."}, "notes": ["The spectrum is that of independent particles, without local fields or spin–orbit coupling. The free electrons' damping isn't calculated, but taken as 0.1 eV. The transitions between bands are smeared by 0.1 eV, and their lifetimes, which would smooth peaks and dips, are left out.", "A reflectance is a flat surface's at normal incidence, and the colour is that of its mirror reflection in daylight. They and ε are means over polarisations. The film is free-standing and has that mean ε, and the sunlight is AM1.5G. The sphere is far smaller than the wavelength, and a value for a range is a mean over photon energy.", "r²SCAN puts the filled d bands of Cu too high, so any transitions from them begin too low, in a true metal by some tenths of an eV.", "The lowest plasmon is taken as the first energy at which ε₁ rises through zero with an ε₂ under 2, or under 5 if that zero is sharp. The strongest peak of energy loss can lie far higher. Over 8 eV ε₁ often grazes zero, so the plasmon can be many eV wide, and another zero could have counted. Its energy hasn't been tested against measurement."], "values": {"unscreened_plasma_energy_of_free_electrons_eV": 5.48, "least_unscreened_plasma_energy_over_polarisations_eV": 5.3, "polarisation_of_plasmon_and_onset": "none, as they are those of the mean ε", "lowest_plasmon_eV": 11.02, "interband_onset_eV": null, "reflectance_percent": {"450 nm": 56, "550 nm": 66, "633 nm": 69, "650 nm": 70}, "permittivity_at_633_nm": {"ε1": -12, "ε2": 16}, "interband_ε2": {"0.5 eV": 19, "0.75 eV": 28, "1 eV": 49, "1.25 eV": 43, "1.5 eV": 28, "2 eV": 15, "3 eV": 10, "5 eV": 5.2}, "plasmonic_quality_−ε1/ε2_at_633_nm": 0.76, "colour_CIELAB": {"L*": 84, "a*": 2, "b*": 8, "C*": 8}, "sunlight_absorbed_by_an_opaque_piece_percent": 32, "daylight_through_a_10_nm_film_percent": 29, "width_of_hyperbolic_range_eV": 0.0, "absorption_of_a_small_sphere_in_water_um2_per_um3": {"400 to 700 nm": 20, "700 to 1350 nm": 3.6}, "mean_interband_ε2_from_800_to_2500_nm": 35}, "structure": {"cell": {"a": 6.105, "c": 4.301}, "sites": [["Ba", "1a", 0, 0, 0], ["Cu", "2c", "1/3", "2/3", 0], ["In", "3g", 0.5, 0, 0.5]], "relaxed_in": "r²SCAN", "starting_structure": "a guess, made by putting other elements into a known structure and scaling its cell"}, "ground_state": {"method": "r²SCAN", "program": "dft", "energy_above_hull_meV_per_atom": 112, "magnetic_order": "none"}, "notes_on_the_results": {"notes": ["The free electrons' plasma energy is 5.48 eV (5.3 across c and 5.8 along c). The mean ε₁ first rises through zero at 0.90 eV, but with an ε₂ of 43 that is too damped to count as a plasmon. The lowest zero that is sharp, or has little loss, is the plasmon at 11.02 eV.", "Up to 8 eV, the mean ε₂ of the transitions between bands has a local peak of 52 at 1.1 eV. It is already over 1 at 0.3 eV, the lowest energy that is looked at, so no onset is given. A clear window, in which it stays under 1 just above the plasmon, is looked for only where the plasmon lies under 5 eV.", "At 633 nm, by axis, ε is −10 + 19i across c and −15 + 9.7i along c. Depending on the polarisation, it reflects 65% across c and 77% along c, a contrast of 12 points.", "Between 0.5 and 5 eV, a small sphere of it in water absorbs with its most prominent peak at 2.36 eV, where its cross-section for each volume is 26 μm² per μm³ and ε is −3.6 + 5.1i for the polarisation that absorbs most. By 5 eV that cross-section has risen further, to 101. The sphere's plasmon needs ε₁ near −3.5 and a small ε₂.", "From 2.49 eV to 2.75 eV, ε₁ is negative for one polarisation and positive for another, and that is the widest of several such stretches. But to count as hyperbolic it has to be larger in size than ε₂ in both, and no such range is 0.05 eV wide. Within that stretch it comes nearest at 2.56 eV, where ε is −9.1 + 12i across c and 1.2 + 8.7i along c."]}, "run_times": {"this_property": ["r²SCAN single point with independent-particle optics (6 atoms, 490 k-points, 91 bands, k·p interpolation between the k-points): 52 s on 4 vCPUs (AMD EPYC)."]}}